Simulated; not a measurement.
{"formula": "K3SmGa3B12S12I", "space_group": "P6_322", "property": "relaxed structure and ground state", "method": {"name": "HSEsol", "program": "our DFT code", "in_general": "The crystal is relaxed with density functional theory in our DFT code, a plane-wave PAW code, using HSEsol, a hybrid of PBEsol with a quarter of exact exchange at short range, with spin. DFT starts from a learned potential's guess (PET-MAD or PET-OMat) where that lies near the starting structure, and from the starting structure too where the guess goes far. A few collinear magnetic orders are tried wherever a moment survives, and the relaxation keeps the starting symmetry unless such an order lowers it. All this is at 0 K, for perfectly ordered crystals, without zero-point energy, spin–orbit coupling, a Hubbard U or long-range dispersion forces. Here r²SCAN relaxes each crystal first and searches its magnetic orders. HSEsol then relaxes it again on a coarser k-mesh, and its energy is corrected to the usual mesh by the change that r²SCAN shows between the two. In HSE06, where we tested it, that leaves an error of about 2 meV per atom in an insulator, and up to 20 in a metal. Where both functionals give a crystal no moments and a gap of over 0.15 eV, and r²SCAN shows that the coarser mesh displaces its structure, that is corrected in the same way.", "caveats": ["Sm's empty 4f level may really lie below the conduction band, and narrow the gap.", "Holding 4f in the core can leave false steps in formation energy against La and Lu, which keep it in the valence. We haven't measured them in HSEsol. A frozen 4f shell overstates the lanthanides' contraction. In our r²SCAN tests against measured cells, insulators' volumes were typically 2% too large with Pr or Nd and 1 to 2% too small with Dy to Tm, against 0.5% too large with Y, La or Lu.", "Spin–orbit coupling, which is left out, may narrow this gap. In our tests on 207 iodides, pooled over methods from PBE and r²SCAN to hybrids and G₀W₀, it took 0.2 eV off the gap in the median, and up to 0.5.", "HSEsol keeps HSE06's screening length, which HSE06's authors chose partly by its agreement with 13 solids' measured band gaps, and this crystal may have been among them.", "Our PAW files hold the 4f electrons of Sm in the core, as those of a trivalent ion, so its 4f moments and levels are left out unless a method treats that shell by name."]}, "notes": ["Sm is calculated as trivalent, with its 4f electrons held in the core, so their moment and levels are left out. Its PAW file is pslibrary's, regenerated by Quantum ESPRESSO 7.5's atomic code with an added f projector that was set by agreement with VASP."], "structure": {"cell": {"a": 12.865, "c": 9.214}, "sites": [["K", "6g", 0.7821, 0, 0], ["Sm", "2c", "1/3", "2/3", 0.25], ["Ga", "6g", 0.4607, 0, 0], ["B", "12i", 0.2047, 0.5367, 0.7843], ["B", "12i", 0.2528, 0.5887, 0.6056], ["S", "12i", 0.0668, 0.3937, 0.8202], ["S", "12i", 0.1584, 0.5066, 0.4461], ["I", "2b", 0, 0, 0.25]], "relaxed_in": "HSEsol", "starting_structure": "a measured one from the Crystallography Open Database", "before_relaxation": {"space_group": "P6_322", "cell": {"a": 12.921, "c": 9.318}, "sites": [["K", "6g", 0.7851, 0, 0], ["Sm", "2c", "1/3", "2/3", 0.25], ["Ga", "6g", 0.4618, 0, 0], ["B", "12i", 0.2034, 0.5358, 0.7832], ["B", "12i", 0.2504, 0.5879, 0.6062], ["S", "12i", 0.0645, 0.393, 0.8205], ["S", "12i", 0.1592, 0.5067, 0.4459], ["I", "2b", 0, 0, 0.25]]}}, "values": {"volume_Å3_per_atom": 20.64, "density_g_per_cm3": 2.81, "formation_energy_eV_per_atom": -0.914, "band_gap_eV": 3.4, "least_direct_gap_eV": 3.4, "magnetic_order_without_4f_moments": "none"}, "measured": ["Measured at an unlisted temperature: a = 12.921 Å and c = 9.318 Å (Guo et al., Chemical Communications, 2009; COD 7104623). The relaxed volume is 2.0% smaller. In the measured cell, the relaxed fractional coordinates put every atom within 0.04 Å of its measured place."], "notes_on_the_results": {"notes": ["Relaxed K₃SmGa₃B₁₂S₁₂I: space group P6_322, 64 atoms in the primitive cell, 20.64 Å³ per atom, 2.81 g/cm³", "Neighbours: K has 4 S (2 at 3.26 and 2 at 3.55 Å) and 2 I at 3.63 Å [2 more S at 4.00 Å]. Sm has 6 S at 2.82 Å [SmS₆ octahedron, angles 83 to 101°]. Ga has 4 S (2 at 2.23 and 2 at 2.33 Å) [GaS₄ tetrahedron, angles 104 to 117°]. B1 and B2 have 5 B at 1.76 to 1.80 Å and 1 S at 1.84 to 1.86 Å. S1 has 1 B at 1.84 Å, 1 Ga at 2.23 Å (B–S–Ga 96°) and 1 K at 3.55 Å. S2 has 1 B at 1.86 Å, 1 Ga at 2.33 Å (B–S–Ga 96°), 1 Sm at 2.82 Å and 1 K at 3.26 Å. I has 6 K at 3.63 Å.", "Formation energy: −0.914 eV per atom, from bcc K (space group Im-3m), rhombohedral Sm (space group R-3m), α-Ga (space group Cmce), α-rhombohedral B (space group R-3m), orthorhombic S₈ (space group Fddd) and solid I₂ (space group Cmce).", "Holding 4f in the core can leave false steps in formation energy against La and Lu, which keep it in the valence. We haven't measured them in HSEsol. A frozen 4f shell overstates the lanthanides' contraction. In our r²SCAN tests against measured cells, insulators' volumes were typically 2% too large with Pr or Nd and 1 to 2% too small with Dy to Tm, against 0.5% too large with Y, La or Lu. Sm's empty 4f level may really lie below the conduction band, and narrow the gap.", "Magnetism: no moments. Sm's 4f moment is left out, since its 4f electrons are held in the core.", "r²SCAN had relaxed the crystal to 21.10 Å³ per atom.", "Band gap (HSEsol): 3.40 eV, direct, at Γ. Spin–orbit coupling, which is left out, may narrow this gap. In our tests on 207 iodides, pooled over methods from PBE and r²SCAN to hybrids and G₀W₀, it took 0.2 eV off the gap in the median, and up to 0.5. On this structure r²SCAN's gap is 2.81 eV, and direct."]}, "run_times": {"this_calculation": ["The learned potential PET-OMat, first guess at the structure, which DFT may not use (64 atoms): 14 s on 4 vCPUs (Intel Xeon).", "Our DFT code, r²SCAN single point, 3 runs (64 atoms): from 21 s (12 k-points, spin-polarised) to 68 s (36 k-points) on 16 vCPUs, summing to 1.9 min.", "Our DFT code, r²SCAN single point (64 atoms, 2×2×2 k-mesh): 24 s on 4 vCPUs (AMD EPYC).", "Our DFT code, r²SCAN relaxation (64 atoms, 12 k-points, 6 steps): 22 s on 16 vCPUs (AMD EPYC).", "Our DFT code, HSEsol relaxation (64 atoms, 2×2×2 k-mesh, 5 steps): 41 min on 32 vCPUs (Intel Xeon).", "Our DFT code, r²SCAN single point with band energies, 2 runs (64 atoms, 12 k-points): 15 s (bands at 3 k-points) and 46 s (bands at 28 k-points) on 16 vCPUs (AMD EPYC).", "Our DFT code, HSEsol single point with band energies (64 atoms, 2×2×2 k-mesh, bands at 1 k-point): 12 min on 32 vCPUs (Intel Xeon).", "Together these used 30 vCPU-hours."]}}